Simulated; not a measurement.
{"formula": "ErPtGa", "space_group": "Pnma", "property": "optical response and colour of a metal", "method": {"name": "r²SCAN", "program": "our DFT code", "known_error": "In our tests on 21 metals, its reflectance near 633 nm missed the measured one by 4 percentage points in the median, but by 19 to 28 in copper, TiN and AuAl₂, and in an earlier test by 38 in VN."}, "notes": ["The spectrum is that of independent particles, without local fields or spin–orbit coupling. The free electrons' damping isn't calculated, but taken as 0.1 eV. The transitions between bands are smeared by 0.1 eV, and their lifetimes, which would smooth peaks and dips, are left out.", "A reflectance is a flat surface's at normal incidence, and the colour is that of its mirror reflection in daylight. They and ε are means over polarisations. The film is free-standing and has that mean ε, and the sunlight is AM1.5G. The sphere is far smaller than the wavelength, and a value for a range is a mean over photon energy.", "The 4f electrons of Er are held in the core, so every transition from or to them is missing.", "The lowest plasmon is taken as the first energy at which ε₁ rises through zero with an ε₂ under 2, or under 5 if that zero is sharp. The strongest peak of energy loss can lie far higher. Over 8 eV ε₁ often grazes zero, so the plasmon can be many eV wide, and another zero could have counted. Its energy hasn't been tested against measurement.", "The remaining notes are on the crystal's structure and ground state.", "Er is calculated as trivalent, with its 4f electrons held in the core, so their moment and levels are left out. Its PAW file is pslibrary's, regenerated with an added f projector that was set by agreement with VASP.", "The ground state's values with spin–orbit coupling are our DFT code's without it, plus the changes that VASP finds in r²SCAN, since our DFT code can't add it with our PAW files that hold 4f electrons in the core."], "caution": "The crystal's structure or ground state is in some doubt; see the notes after the results.", "values": {"unscreened_plasma_energy_of_free_electrons_eV": 4.33, "least_unscreened_plasma_energy_over_polarisations_eV": 3.5, "polarisation_of_plasmon_and_onset": "along a", "lowest_plasmon_eV": 14.69, "interband_onset_eV": null, "reflectance_percent": {"450 nm": 40, "550 nm": 46, "633 nm": 50, "650 nm": 50}, "permittivity_at_633_nm": {"ε1": -1.5, "ε2": 12}, "interband_ε2": {"0.5 eV": 68, "0.75 eV": 55, "1 eV": 39, "1.25 eV": 23, "1.5 eV": 17, "2 eV": 12, "3 eV": 11, "5 eV": 7.4}, "plasmonic_quality_−ε1/ε2_at_633_nm": 0.13, "colour_CIELAB": {"L*": 74, "a*": 1, "b*": 7, "C*": 7}, "sunlight_absorbed_by_an_opaque_piece_percent": 41, "daylight_through_a_10_nm_film_percent": 36, "width_of_hyperbolic_range_eV": 0.0, "absorption_of_a_small_sphere_in_water_um2_per_um3": {"400 to 700 nm": 21, "700 to 1350 nm": 6.2}, "mean_interband_ε2_from_800_to_2500_nm": 39}, "structure": {"cell": {"a": 6.809, "b": 4.388, "c": 7.596}, "sites": [["Er", "4c", 0.0141, 0.25, 0.1995], ["Pt", "4c", 0.2754, 0.25, 0.9027], ["Ga", "4c", 0.1737, 0.25, 0.5758]], "relaxed_in": "r²SCAN", "starting_structure": "a calculated one from the Materials Project"}, "ground_state": {"method": "r²SCAN", "program": "our DFT code", "energy_above_hull_meV_per_atom": 0, "magnetic_order_without_4f_moments": "none"}, "notes_on_the_results": {"notes": ["The free electrons' plasma energy is 4.33 eV (4.8 along a, 4.5 along b and 3.5 along c). The plasmon is given for light polarised along a, where the crystal conducts best. That polarisation's ε₁ first rises through zero at 2.59 eV, but with an ε₂ of 9.7 that is too damped to count as a plasmon. The lowest zero that is sharp, or has little loss, is the plasmon at 14.69 eV.", "For light polarised along a, the ε₂ of the transitions between bands is already over 1 at 0.3 eV, the lowest energy that is looked at, so no onset is given. A clear window, in which it stays under 1 just above the plasmon, is looked for only where the plasmon lies under 5 eV.", "At 633 nm, by axis, ε is −4.8 + 12i along a, −3.9 + 12i along b and 4.1 + 13i along c. Depending on the polarisation, it reflects 55% along a, 53% along b and 42% along c, a contrast of 13 points.", "The absorption of a small sphere of it in water has no strong, clear peak between 0.5 and 5 eV, but rises to 59 μm² per μm³ by 5 eV. The sphere's plasmon needs ε₁ near −3.5 and a small ε₂.", "From 2.90 eV to 5.41 eV, ε₁ is negative for one polarisation and positive for another, and that is the widest of several such stretches. But to count as hyperbolic it has to be larger in size than ε₂ in both, and no such range is 0.05 eV wide. Within that stretch it comes nearest at 3.36 eV, where ε is 2.5 + 9.8i along a, 4.1 + 10i along b and −2.6 + 12i along c.", "The remaining notes are on the crystal's structure and ground state.", "Learned potentials relaxed some other structures of this formula and put them higher, and DFT didn't calculate them, so one may still be lower."]}, "run_times": {"this_property": ["Our DFT code, r²SCAN single point with independent-particle optics (12 atoms, 280 k-points, 106 empty bands): 68 min on 4 vCPUs (AMD EPYC)."]}}